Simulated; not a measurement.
{"formula": "Ti3Al5", "space_group": "P4/mmm", "property": "orbital make-up of the electronic states", "method": {"name": "r²SCAN, with Löwdin's projections of the states", "program": "our DFT code", "known_error": "In our tests on 61 crystals, our DFT code and VASP agreed within 0.05 eV on a centre and 1 point on a share nine times in ten, but another choice of orbitals often changes a share by 10 to 60% of itself, and typically moves a centre by 0.1 eV, or by 0.3 for an early metal's d and 0.7 for a metal's p."}, "notes": ["Our DFT code projects the states on free atoms' orbitals, made orthogonal by Löwdin's method, and our own script averages over energy, so counts and shares are approximate.", "A shell's centre is the mean energy of the middle 80% of its filled states, over all its element's atoms, and its marks are the means around their 10% and 90% points. Its count includes its share of the bonds, so a formally empty shell has one too.", "Energies are from the Fermi level, and states are counted down to −17 eV. A shell may have gaps between its marks, so its centre is a mean and needn't be a level. Weight in a distant band can pull a mark far out, and the centre too.", "Densities of states are of both spins, and are converged to about 5%, except beside narrow peaks and in dips. Those at the Fermi level are averaged over about 0.1 eV, so beside a steep edge they take in its tail.", "The rest of the states lies in shells that aren't named, such as most elements' outer s, or in no orbital, as between the atoms. Most metals' empty p shells aren't projected on, so their neighbours' counts and shares take in part of that weight."], "caution": "The crystal's structure or ground state is in some doubt; see the notes after the results.", "values": {"filled_shells": {"Ti 3d": {"electrons_per_atom": 3.0, "centre_eV": -1.51, "lower_mark_eV": -4.1, "upper_mark_eV": -0.2}, "Al 3p": {"electrons_per_atom": 2.3, "centre_eV": -3.48, "lower_mark_eV": -7.5, "upper_mark_eV": -1.0}}, "states_at_the_fermi_level_per_eV_per_atom": 0.61, "mean_states_per_eV_per_atom_in_ranges_from_the_fermi_level": {"−1.5 to 0 eV": 0.65, "−0.3 to 0 eV": 0.61, "0 to 0.3 eV": 0.56, "0 to 1.5 eV": 0.59}, "shares_at_the_fermi_level_percent": {"Ti 3d": 77, "Al 3p": 14, "the rest": 8}, "states_at_the_fermi_level_per_eV_per_atom_of_its_element": {"Ti 3d": 1.26, "Al 3p": 0.14}}, "structure": {"cell": {"a": 3.9, "c": 8.324}, "sites": [["Ti", "1a", 0, 0, 0], ["Ti", "1b", 0, 0, 0.5], ["Ti", "1c", 0.5, 0.5, 0], ["Al", "1d", 0.5, 0.5, 0.5], ["Al", "4i", 0, 0.5, 0.2489]], "relaxed_in": "r²SCAN", "starting_structure": "a calculated one from the Alexandria database"}, "ground_state": {"method": "r²SCAN", "program": "our DFT code", "energy_above_hull_meV_per_atom": 31, "magnetic_order": "antiferromagnetic"}, "notes_on_the_results": {"notes": ["Within 1.5 eV of the Fermi level the density of states, per eV and atom and averaged over about 0.1 eV, is highest (0.84) at the upper end of that range. Within 1.5 eV of the Fermi level it is lowest (0.39) at +0.35 eV.", "The remaining notes are on the crystal's structure and ground state.", "Another structure of this formula, one from Alexandria in space group I4/mmm, lies 23 meV per atom below the crystal.", "DFT often gives a metal weak moments that the real one lacks, so this one's may not be real."]}, "run_times": {"this_property": ["Our DFT code, r²SCAN single point with density of states (16 atoms, 7×7×7 k-mesh, 13×13×13 k-mesh for the density of states, spin-polarised): 78 s on 16 vCPUs (Intel Xeon)."]}}